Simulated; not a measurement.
{"formula": "VCr3Ga2C2", "space_group": "P3m1", "property": "plasma frequency and Fermi velocity", "method": {"name": "r²SCAN", "program": "The DFT code and BoltzTraP2 26.3.1", "known_error": "In our tests on 28 metals, its plasma frequencies missed the measured ones by 13% in the median and were mostly too high, most of all in the magnets Fe and FeSn, at 1.7 and 2.6 times the measured."}, "notes": ["BoltzTraP2 interpolated the bands from 1018 irreducible k-points. The sums over the Fermi surface are at 300 K, without spin–orbit coupling, averaged over magnetic domains. The plasma frequency is Drude's, unscreened. All electrons are taken to have one mean free path λ, which isn't calculated. Correlations that make electrons heavier are left out.", "These are the figures of the magnetic order that is given, and can change much with that order.", "The remaining notes are on the crystal's structure and ground state.", "r²SCAN puts the magnetic metals Cr, Fe and Co too low in energy beside many of their compounds, so one that has been made can seem unstable, most of all where that element is among its competing phases.", "r²SCAN can give a metal moments that are too large, or that the real one lacks, and can choose the wrong order."], "caution": "The crystal's structure or ground state is in some doubt; see the notes after the results.", "values": {"plasma_frequency_eV": 2.26, "rms_fermi_velocity_1e5_m_per_s": 1.96, "resistivity_times_mean_free_path_1e-16_ohm_m2": 21.5, "lowest_plasma_frequency_eV": 0.91, "highest_plasma_frequency_eV": 2.69, "resistivity_times_mean_free_path_along_best_axis_1e-16_ohm_m2": 15.5, "resistivity_times_mean_free_path_along_worst_axis_1e-16_ohm_m2": 95.2}, "structure": {"cell": {"a": 2.893, "c": 12.664}, "sites": [["V", "1a", 0, 0, 0], ["Cr", "1a", 0, 0, 0.3283], ["Cr", "1b", "1/3", "2/3", 0.4994], ["Cr", "1b", "1/3", "2/3", 0.8257], ["Ga", "1a", 0, 0, 0.6619], ["Ga", "1b", "1/3", "2/3", 0.166], ["C", "1c", "2/3", "1/3", 0.4133], ["C", "1c", "2/3", "1/3", 0.9123]], "relaxed_in": "r²SCAN", "starting_structure": "a calculated one, made by putting other elements into a structure from the Materials Project or the Crystallography Open Database and relaxing it with the learned potential PET-OMat"}, "ground_state": {"method": "r²SCAN", "program": "dft", "energy_above_hull_meV_per_atom": 24, "magnetic_order": "antiferromagnetic"}, "notes_on_the_results": {"notes": ["The plasma frequency is 2.69 eV in the ab plane and 0.91 along c, with a root mean square of 2.26. On their own k-mesh, these sums have 0.58 states per eV and atom at the Fermi level.", "The resistivity times λ is 15.5 × 10⁻¹⁶ Ω m² in the ab plane and 95.2 along c, with a harmonic mean of 21.5.", "The remaining notes are on the crystal's structure and ground state.", "In its magnetic order, a distortion strains the crystal by up to 0.5% and shifts atoms by up to 0.04 Å, which is averaged out in the structure that is given."]}, "run_times": {"this_property": ["r²SCAN single point with band energies, 6 runs (16 atoms, 480 k-points, spin-polarised): from 56 s (bands at 137 k-points) to 2.0 min (bands at 509 k-points) on 16 vCPUs (AMD EPYC), summing to 9.1 min.", "BoltzTraP2, band interpolation and Boltzmann transport, 3 runs (16 atoms, 18 bands): from 10 s (137 irreducible k-points) to 13 s (1,018 irreducible k-points) on 4 vCPUs (AMD EPYC), summing to 34 s.", "Together these used 2.5 vCPU-hours."]}}